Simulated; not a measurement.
{"formula": "Ca2IrO4", "space_group": "Cmmm", "property": "surface energy and work function", "of": {"face": "(0 1 0)", "termination": "half a plane of IrO2, with O at 2.04 Å beneath it as cut"}, "method": {"name": "r²SCAN on a slab", "program": "dft", "known_error": "In our r²SCAN tests on four faces of Fe and Ni, work functions were 0.25 to 1.0 eV too low, and Fe's mean surface energy matched measurement; other magnets' are untested."}, "notes": ["The slab was started in the crystal's magnetic order, and no other was tried at the face.", "The surface stress is rough: in our test on one face of a metal, it went from 0.8 to 1.9 N/m with the mesh and the thickness.", "The moments are sizes, for each element's outermost atoms, however deep those lie. Each is within a sphere whose radius is about 0.4 of its atom's shortest bond, so a change in that bond at the face changes the value by that alone.", "The cut leaves half of one plane on each side, and a face that ends in a whole plane can have very different values.", "The cut breaks 9.1 Ca–O (2.32 Å) and 4.6 Ir–O (2.04 Å) bonds per nm², for the two new faces together.", "The slab is bare and stoichiometric. A learned potential (PET-OMat) chose its cut and starting positions, from which r²SCAN relaxed it. A reconstruction may have been missed, and no other thickness was tried.", "The values leave out spin–orbit coupling.", "The remaining notes are on the crystal's structure and ground state.", "Without a U, r²SCAN can turn an insulating oxide or halide with moments into a metal.", "The magnetic orders were compared without spin–orbit coupling, which is strong on Ir, and can change which is lowest.", "r²SCAN can give a metal moments that are too large, or that the real one lacks, and can choose the wrong order."], "caution": "The crystal's structure or ground state is in some doubt; see the notes after the results.", "values": {"surface_energy_J_per_m2": 1.15, "work_function_eV": 4.61, "tensile_surface_stress_averaged_over_directions_N_per_m": 0.9, "outer_atoms_move_out_from_slab_middle_A": {"O": -0.03, "Ir": -0.12}, "moment_within_spheres_of_topmost_atoms_μB": {"Ir": 0.35}, "their_moment_within_spheres_in_the_crystal_μB": {"Ir": 0.47}}, "structure": {"cell": {"a": 6.773, "b": 9.112, "c": 3.244}, "sites": [["Ca", "4e", 0.25, 0.25, 0], ["Ir", "2c", 0.5, 0, 0.5], ["O", "4g", 0.3169, 0, 0], ["O", "4j", 0, 0.2758, 0.5]], "relaxed_in": "r²SCAN", "starting_structure": "a calculated one from the Open Quantum Materials Database", "slab": {"atoms": 42, "thickness_A": 13.7, "surface_cell": {"a": 3.24, "b": 13.55, "gamma": 90.0}}}, "ground_state": {"method": "r²SCAN", "program": "dft", "energy_above_hull_meV_per_atom": 37, "magnetic_order": "antiferromagnetic", "kind_of_order_is_decided_in_this_method": false}, "notes_on_the_results": {"notes": ["Another cut of this face gives 1.22 J/m², as the mean of its two sides.", "The remaining notes are on the crystal's structure and ground state.", "The magnetic order is undecided, since the lowest states are too close to rank with confidence.", "Spin–orbit coupling takes the ground state's density of states at the Fermi level from 0.12 to 0.22 per eV per atom."]}, "run_times": {"this_property": ["The learned potential PET-OMat, first guess at the structure, which DFT may not use (14 atoms): 12 s on 4 vCPUs (AMD EPYC).", "The learned potential PET-OMat, screening and relaxations of candidate slabs, 4 runs: from 40 s (at most 96 atoms, 1 face) to 4.7 min (at most 96 atoms, 12 faces) on 16 vCPUs, summing to 8.0 min.", "r²SCAN relaxation in a fixed cell, 4 runs (spin-polarised, cell with vacuum): from 66 s (28 atoms, 42 k-points, 4 steps) to 3.7 min (70 atoms, 18 k-points, 6 steps) on 16 vCPUs (AMD EPYC), summing to 9.1 min.", "r²SCAN single point, 7 runs (spin-polarised): from 42 s (14 atoms, 1,020 k-points) to 4.2 min (70 atoms, 45 k-points, cell with vacuum) on 16 vCPUs (AMD EPYC), summing to 17 min.", "r²SCAN single point with band energies (70 atoms, 45 k-points, bands at 17 k-points, spin-polarised, cell with vacuum): 6.0 min on 16 vCPUs (AMD EPYC).", "Together these used 11 vCPU-hours.", "These runs were for 4 cuts of its faces together."]}}